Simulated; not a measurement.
{"formula": "In4AsP3", "space_group": "Amm2", "property": "surface energy and band edges", "of": {"face": "(0 1 0)", "terminations": ["In2AsP, with In2P2 at 2.10 Å beneath it as cut", "In2P2, with In2AsP at 2.10 Å beneath it as cut"]}, "method": {"name": "r²SCAN+rVV10 on a slab, with HSE06 for the band edges that are marked so", "program": "dft", "known_error": "In our tests on ten faces, ionisation energies were on average 0.4 eV off in HSE06 and 0.8 in r²SCAN, and up to 1.1 and 1.7 too low (MgO), and seven faces' affinities 0.3 and 0.4 eV off on average, and up to 0.9 and 1.2; the surface energy is untested."}, "notes": ["The cut breaks 6.0 In–P (2.55 to 2.57 Å) and 2.0 In–As (2.61 Å) bonds per nm², for the two new faces together.", "The slab's two sides differ, so its energy and stress are their means, and any pair of numbers is in the order of the terminations.", "The slab is bare and stoichiometric. A learned potential (PET-OMat) chose its cut and starting positions, from which r²SCAN+rVV10 relaxed it, with its middle held. A reconstruction may have been missed."], "caution": "The crystal's structure or ground state is in some doubt; see the notes after the results.", "structure": {"cell": {"a": 4.195, "b": 8.392, "c": 11.87}, "sites": [["In", "2a", 0, 0, 0], ["In", "2a", 0, 0, 0.4955], ["In", "4e", 0.5, 0.2456, 0.2438], ["As", "2b", 0.5, 0, 0.8704], ["P", "2b", 0.5, 0, 0.371], ["P", "4d", 0, 0.2493, 0.6208]], "relaxed_in": "r²SCAN+rVV10", "starting_structure": "a calculated one from the Materials Project", "slab": {"atoms": 40, "thickness_A": 21.0, "surface_cell": {"a": 4.2, "b": 11.87, "gamma": 90.0}}}, "values": {"mean_surface_energy_J_per_m2": 0.8, "ionisation_energy_eV": [5.29, 5.28], "electron_affinity_eV": [4.52, 4.51], "ionisation_energy_hse06_eV": [5.45, 5.45], "electron_affinity_hse06_eV": [4.35, 4.34], "mean_tensile_surface_stress_averaged_over_directions_N_per_m": 0.5, "outer_atoms_move_out_from_slab_middle_A": [{"In": -0.47, "As": 0.34, "P": 0.19}, {"In": -0.42, "P": 0.21}]}, "ground_state": {"method": "r²SCAN+rVV10", "program": "dft", "energy_above_hull_meV_per_atom": 4, "magnetic_order": "none"}, "notes_on_the_results": {"notes": ["The remaining notes are on the crystal's structure and ground state.", "At its size, the gap in r²SCAN+rVV10 is typically 20 to 40% too narrow, by our tests, and can be under half the real one."]}, "run_times": {"this_property": ["The learned potential PET-OMat, first guess at the structure, which DFT may not use (8 atoms): 8 s on 4 vCPUs (AMD EPYC).", "The learned potential PET-OMat, screening and relaxations of candidate slabs, 4 runs (at most 128 atoms): from 24 s (1 face) to 4.1 min (13 faces) on 16 vCPUs, summing to 6.9 min.", "r²SCAN+rVV10 single point, 25 runs: from 15 s (16 atoms, 96 k-points) to 2.6 min (64 atoms, 49 k-points, cell with vacuum) on 16 vCPUs (AMD EPYC), summing to 22 min.", "r²SCAN+rVV10 single point, 5 runs: from 13 s (8 atoms, 144 k-points) to 36 s (24 atoms, 8 k-points, cell with vacuum) on 4 vCPUs (AMD EPYC), summing to 1.8 min.", "r²SCAN+rVV10 relaxation in a fixed cell, 8 runs (cell with vacuum): from 26 s (24 atoms, 12 k-points, 5 steps) to 58 s (40 atoms, 12 k-points, 6 steps) on 16 vCPUs (AMD EPYC), summing to 5.2 min.", "r²SCAN+rVV10 single point with band energies, 4 runs (cell with vacuum): from 53 s (40 atoms, 16 k-points, bands at 13 k-points) to 99 s (64 atoms, 16 k-points, bands at 16 k-points) on 16 vCPUs (AMD EPYC), summing to 5.1 min.", "r²SCAN+rVV10 single point with band energies, 2 runs (8 atoms, bands at 1 k-point): 10 s (105 k-points) and 11 s (96 k-points) on 4 vCPUs (AMD EPYC).", "HSE06 single point with band energies (8 atoms, 105 k-points, bands at 1 k-point): 27 s on 16 vCPUs (AMD EPYC).", "HSE06 single point, 4 runs (cell with vacuum): from 5.2 min (24 atoms, 9 k-points) to 37 min (48 atoms, 4 k-points) on 16 vCPUs (AMD EPYC), summing to 78 min.", "Together these used 31 vCPU-hours.", "These runs were for 7 cuts of its faces together."]}}